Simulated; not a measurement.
{"formula": "NaY(PO4)F", "space_group": "C2/m", "property": "band gap under pressure", "method": {"name": "r²SCAN, from cells of slightly less and more volume with the shape and atoms relaxed, at 0 K", "program": "dft", "known_error": "In our tests of r²SCAN on nine mostly stiff crystals without moments, the gap's dE/d ln V was on average 1.0 eV from the measured one and its dE/dP 7 meV per GPa, though a soft crystal's error per GPa can be many times that."}, "notes": ["The remaining notes are on the crystal's structure and ground state.", "The gap in r²SCAN is typically 20 to 30% too narrow, by our tests."], "caution": "Some of these results are doubtful; see the notes after them.", "values": {"gap_slope_with_pressure_meV_per_GPa": 58.4, "gap_slope_with_log_volume_eV": -6.64, "least_direct_gap_slope_with_log_volume_eV": null, "hydrostatic_bulk_modulus_GPa": 114}, "structure": {"cell": {"a": 8.916, "b": 6.936, "c": 6.472, "beta": 105.99}, "sites": [["Na", "4g", 0, 0.205, 0], ["Y", "4i", 0.2172, 0, 0.6175], ["P", "4i", 0.346, 0, 0.2233], ["O", "4i", 0.2411, 0, 0.992], ["O", "4i", 0.4821, 0, 0.7744], ["O", "8j", 0.1938, 0.3243, 0.6544], ["F", "4i", 0.0192, 0, 0.3096]], "relaxed_in": "r²SCAN", "starting_structure": "a calculated one from the Materials Project"}, "ground_state": {"method": "r²SCAN", "program": "dft", "energy_above_hull_meV_per_atom": 2, "band_gap_eV": 6.43, "magnetic_order": "none"}, "notes_on_the_results": {"notes": ["With 2% less and more volume (steps of 0.02 in ln V), and the shape and atoms relaxed, the pressure changes by +2.38 and −2.17 GPa, which is a bulk modulus of 114 GPa. Each 1% of volume changes a by 0.35%, b by 0.31% and c by 0.34%, and the angles too.", "The r²SCAN gap changes by +132 meV when squeezed and by −133 meV when stretched, so dE/d ln V is −6.64 eV and dE/dP is 58.4 meV per GPa.", "The least direct gap changes by +126 meV when squeezed and by −148 meV when stretched. Those make no single slope. The squeezed side alone gives a dE/d ln V of −6.30 eV and the stretched side −7.38, and neither counts as a result."]}, "run_times": {"this_property": ["r²SCAN relaxation in a fixed cell, 7 runs (16 atoms, 243 k-points): from 15 s (2 steps) to 27 s (5 steps) on 16 vCPUs (AMD EPYC), summing to 2.3 min.", "r²SCAN single point with band energies, 3 runs (16 atoms, 48 k-points, bands at 61 k-points): 5 to 13 s each on 16 vCPUs, summing to 26 s.", "Together these used 44 vCPU-minutes."]}}